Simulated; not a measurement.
{"formula": "Zn2BeO3", "space_group": "Imm2", "property": "band gap under pressure", "method": {"name": "r²SCAN, from cells of slightly less and more volume with the shape and atoms relaxed, at 0 K", "program": "dft", "known_error": "In our tests of r²SCAN on nine mostly stiff crystals without moments, the gap's dE/d ln V was on average 1.0 eV from the measured one and its dE/dP 7 meV per GPa, though a soft crystal's error per GPa can be many times that."}, "notes": ["The remaining notes are on the crystal's structure and ground state.", "The gap of an oxide of Zn, Cd, In or tetravalent Sn in r²SCAN is often half the real one."], "structure": {"cell": {"a": 2.985, "b": 9.104, "c": 4.371}, "sites": [["Zn", "4d", 0, 0.3382, 0], ["Be", "2a", 0, 0, 0.0028], ["O", "2b", 0, 0.5, 0.298], ["O", "4d", 0, 0.1483, 0.2114]], "relaxed_in": "r²SCAN", "starting_structure": "a calculated one from the Alexandria database"}, "values": {"gap_slope_with_pressure_meV_per_GPa": 14.7, "gap_slope_with_log_volume_eV": -2.44, "least_direct_gap_slope_with_log_volume_eV": -2.44, "hydrostatic_bulk_modulus_GPa": 166}, "ground_state": {"method": "r²SCAN", "program": "dft", "energy_above_hull_meV_per_atom": 64, "band_gap_eV": 2.32, "magnetic_order": "none"}, "notes_on_the_results": {"notes": ["With 2% less and more volume (steps of 0.02 in ln V), and the shape and atoms relaxed, the pressure changes by +3.46 and −3.19 GPa, which is a bulk modulus of 166 GPa. Each 1% of volume changes a by 0.45%, b by 0.30% and c by 0.25%.", "The r²SCAN gap changes by +49 meV when squeezed and by −48 meV when stretched, so dE/d ln V is −2.44 eV and dE/dP is 14.7 meV per GPa.", "The gap stays direct, so the least direct gap has nearly the same slope."]}, "run_times": {"this_property": ["r²SCAN relaxation in a fixed cell, 6 runs (6 atoms, 648 k-points): from 10 s (1 step) to 33 s (4 steps) on 4 vCPUs (AMD EPYC), summing to 93 s.", "r²SCAN single point with band energies, 3 runs (6 atoms, 144 k-points, bands at 78 k-points): 6 to 11 s each on 4 vCPUs (AMD EPYC), summing to 23 s.", "Together these used 7.7 vCPU-minutes."]}}